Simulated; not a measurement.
{"subject": "Segregation of Ru in place of Ni to the coincidence interface of NiAl(110) with bcc Ta(110)", "series": ["Guests in place of Ni at the coincidence interface of NiAl(110) with bcc Ta(110), in which the guest changes", "Ru in place of Ni at the interfaces of NiAl (CsCl type), in which the other material or the faces that meet changes"], "method": "Plane-wave PAW r²SCAN, at a cutoff of 480 eV, with no spin–orbit coupling, zero-point energy or entropy. The periodic cell has 132 sites and one guest for every 0.70 nm² of the interface, 8.6 Å from its images. Its size is fixed, and its second interface, whose atoms are held, is 16.5 Å away across the NiAl. The learned potential PET-MAD proposed forms at the interface from 29 starts. r²SCAN relaxed 4 of those forms, mostly the likeliest to be lowest. The perfect crystal, in a cell of 128 sites, was searched likewise. Throughout, the perfect crystal included, the guest replaces one Ni atom. It may prefer another sort of site, which isn't compared here. The interface has more symmetry than the whole cell, so some of the forms that were relaxed may be near copies. Only the lowest of any that match is listed. A guest beside a vacancy wasn't tried, and a large one may lie lower there. Nor was it tried on the sites of the Ta or inside that, where it may lie lower. Relaxations ran to 0.015 eV/Å, looser than the program's default, on 6 k-points with a Gaussian smearing of 0.25 eV. Each energy is a single point on 34 k-points, at a smearing of 0.15 eV, with a search for lower electronic states, extrapolated to no smearing. In those the program solves a few k-points and interpolates to the rest, which isn't its default, and the search's trials take a coarser mesh. The other cells' meshes are about as dense. The other methods are such single points on r²SCAN's lowest structures, scaled to their own volume of NiAl: PBEsol (360 eV, lengths × 0.9993) and RPBE (360 eV, lengths × 1.0186). Neighbours are an element's atoms up to 1.25 times as far as its nearest. A segregation energy is a form's energy less that of the guest's lowest form in the perfect crystal, so a negative one means that the interface binds it. Whether the guest would dissolve or precipitate isn't tested.", "known_errors": "In our tests on 6 cases at interfaces, twice the area moved the lowest segregation energy by 0.04 eV on average (8% of the mean size, and at most 0.11 eV), and the change in the work of separation by 0.07 eV on average (8% of the mean size, and at most 0.18 eV). Harder searches on other potentials found a form over 0.05 eV lower, in the bulk or at the interface, in none of 20 random cases, and on the faces in 4 of 20. None of those tests had a compound wire or SiO2. ", "lab_check": "Too few measurements could be compared to pass or fail our segregation energies at interfaces. Against the only one, a loosely measured enthalpy at Al's interface with Al₂O₃, r²SCAN bound the guest too weakly, by 57% of the measured size.", "clean_interface": {"method": "r²SCAN", "surface_cells_of_wire_and_partner": [2, 3], "angle_between_their_shortest_lattice_vectors_deg": 0.0, "wire_strain_percent": 0, "partner_principal_strains_percent": [0.1, 0.1], "wire_thickness_A": 16.5, "partner_thickness_A": 9.3, "wire_atoms_in_a_full_layer": 12, "wire_atoms_added_at_the_interface": 12, "wires_outer_layers": [{"atoms": 12, "spacing_from_the_partners_first_layer_A": 2.31}], "pairs_across_the_interface": {"Al-Ta": {"shortest_A": 2.77, "within_3.49_A": {"pairs_per_nm2": 25.9, "mean_A": 2.9}}, "Ni-Ta": {"shortest_A": 2.67, "within_3.53_A": {"pairs_per_nm2": 25.9, "mean_A": 2.96}}}, "work_of_separation_J_m2": 3.84, "parted_face": "The faces keep the interface's own arrangement or number of atoms, so they aren't both perfect.", "work_of_adhesion_against_a_perfect_face_J_m2": 3.85, "work_of_parting_one_layer_within_the_wire_J_m2": 3.53, "found_by": "learned potentials' searches over translations and the number of the wire's formula units, with the lowest forms relaxed in r²SCAN. The orientation and termination were chosen, and the interface was kept sharp."}, "in_the_perfect_crystal": [{"form": "in place of Ni", "r²SCAN": {"site_without_the_guest": {"neighbours": "8 Al at a mean 2.48 Å and 6 Ni at a mean 2.86 Å", "Voronoi_volume_A3": 11.7}, "guest_to_neighbours_A": {"Al": [2.51, 2.51, 2.51, 2.51, 2.51, 2.51, 2.52, 2.52], "Ni": [2.86, 2.86, 2.86, 2.86, 2.86, 2.86]}, "guest_Voronoi_volume_A3": 12.1, "largest_move_of_the_host_A": 0.03, "guest_Bader_charge_e": -3.12}}], "at_the_interface": [{"form": "in place of Ni, 1.1 Å from the plane (the roomiest site)", "r²SCAN": {"site_without_the_guest": {"neighbours": "6 Al at a mean 2.51 Å, 2 Ta at a mean 2.70 Å and 4 Ni at a mean 2.87 Å", "Voronoi_volume_A3": 13.4}, "guest_to_neighbours_A": {"Al": [2.52, 2.52, 2.56, 2.57, 2.59, 2.59], "Ta": [2.66, 2.66], "Ni": [2.9, 2.9, 2.98, 2.99]}, "guest_Voronoi_volume_A3": 14.0, "largest_move_of_the_host_A": 0.06, "guest_Bader_charge_e": -2.57, "segregation_energy_eV": -0.17}}, {"form": "in place of Ni, 1.1 Å from the plane", "r²SCAN": {"site_without_the_guest": {"neighbours": "6 Al at a mean 2.47 Å, 2 Ta at a mean 2.67 Å and 4 Ni at a mean 2.88 Å", "Voronoi_volume_A3": 12.7}, "guest_to_neighbours_A": {"Al": [2.49, 2.49, 2.52, 2.52, 2.56, 2.56], "Ta": [2.66, 2.66], "Ni": [2.89, 2.89, 2.9, 2.9]}, "guest_Voronoi_volume_A3": 13.2, "largest_move_of_the_host_A": 0.06, "guest_Bader_charge_e": -2.74, "segregation_energy_eV": -0.09}}, {"form": "in place of Ni, 3.2 Å from the plane (the tightest site)", "r²SCAN": {"site_without_the_guest": {"neighbours": "8 Al at a mean 2.48 Å and 6 Ni at a mean 2.87 Å", "Voronoi_volume_A3": 11.7}, "guest_to_neighbours_A": {"Al": [2.5, 2.5, 2.51, 2.51, 2.51, 2.52, 2.52, 2.53], "Ni": [2.85, 2.85, 2.87, 2.88, 2.89, 2.89]}, "guest_Voronoi_volume_A3": 12.1, "largest_move_of_the_host_A": 0.04, "guest_Bader_charge_e": -3.2, "segregation_energy_eV": -0.05}}], "lowest_form": {"segregation_energy_eV": {"r²SCAN": -0.17, "PBEsol": -0.18, "RPBE": -0.15}, "agreement": "The methods agree on the sign. In r²SCAN, PBEsol and RPBE the interface binds the guest. They span 0.03 eV, or 17% of the largest."}, "cohesion": {"method": "The cell is parted between its two materials by 13 Å of vacuum, with a dipole correction, and relaxed. The change in the work of separation is the guest's energy on the faces less that in its lowest form at the interface (Rice and Wang's measure), so a positive one strengthens it and a negative one embrittles it. This is ideal brittle parting, with no plasticity, and it matters only as far as the guest gathers there. r²SCAN relaxed 3 of the potential's forms on the faces. The two materials stay joined at the cell's second interface.", "lab_check": "This sort missed its lab check, of the sign of a guest's effect on adhesion. With the guest in the lowest form that counted on either face, r²SCAN (in some cases r²SCAN+rVV10) had the right sign in 12 of 13 cases where it lowers a measured adhesion, and in 6 of 11 where it raises one (3 of 11 before we found values on oxides' faces unsound, and stopped counting them). With the guest kept on the wire's face those were 9 of 13 and 9 of 11. Most of the measurements are loose, and a bare face can be far more reactive than a real one.", "doubts": ["Some of these results are doubtful; see the notes after them."], "with_the_guest_on_the_face_of_the_wire": {"form": "in place of Ni, 2.1 Å beneath the outermost plane of the face of NiAl", "r²SCAN": {"site_without_the_guest": {"neighbours": "8 Al at a mean 2.50 Å and 6 Ni at a mean 2.83 Å", "Voronoi_volume_A3": 11.8}, "guest_to_neighbours_A": {"Al": [2.5, 2.5, 2.51, 2.51, 2.51, 2.51, 2.59, 2.59], "Ni": [2.83, 2.83, 2.85, 2.85, 2.89, 2.89]}, "guest_Voronoi_volume_A3": 12.2, "largest_move_of_the_host_A": 0.04, "guest_Bader_charge_e": -2.91, "change_in_work_function_eV": 0.01, "segregation_energy_eV": 0.05}, "change_in_work_of_separation_eV_per_guest": {"r²SCAN": 0.23, "PBEsol": 0.24, "RPBE": 0.23}, "at_this_coverage": {"r²SCAN": {"J_m2": 0.05, "percent_of_the_clean_work": 1.4}}, "agreement": "The methods agree on the sign. In r²SCAN, PBEsol and RPBE it raises the work of separation of the interface. They span 0.01 eV, or 4% of the largest."}, "with_the_guest_on_the_face_of_the_other_material": {"form": "1.7 Å beyond the outermost plane of the face of Ta, with one Ni site left empty on the other face", "r²SCAN": {"site_without_the_guest": {"neighbours": "6 Al at a mean 2.46 Å and 4 Ni at a mean 2.83 Å"}, "guest_to_neighbours_A": {"Ta": [2.42, 2.42, 2.78, 2.81]}, "largest_move_of_the_host_A": 0.12, "guest_Bader_charge_e": -1.02, "change_in_work_function_eV": -0.39, "segregation_energy_eV": 0.95}, "change_in_work_of_separation_eV_per_guest": {"r²SCAN": 1.13, "PBEsol": 1.35, "RPBE": 0.98}, "at_this_coverage": {"r²SCAN": {"J_m2": 0.26, "percent_of_the_clean_work": 6.8}}, "agreement": "The methods agree on the sign. In r²SCAN, PBEsol and RPBE it raises the work of this parting, which isn't the easiest. They span 0.37 eV, or 27% of the largest."}, "notes_on_the_results": {"doubts": ["The clean NiAl parts more easily within itself, so this isn't where the joint would break, and its own atoms may also gain by staying on the other face."]}}, "structure": {"about": "The lowest form at the interface, relaxed in r²SCAN, in Å, from the guest outwards. The interface is normal to z.", "cell": [[8.591, 0.0, 0.0], [2.864, 8.099, 0.0], [1.908, 0.719, 25.813]], "atoms": "Ru 0.00 0.00 0.00; Al -1.40 -2.09 -0.18; Al 1.41 2.09 -0.18; Al -1.48 2.08 -0.17; Al 1.49 -2.08 -0.17; Al -1.43 -0.01 -2.16; Al 1.44 0.00 -2.16; Ta 0.17 -1.45 2.22; Ta -0.16 1.46 2.22; Ni -2.89 0.00 -0.12; Ni 2.90 0.00 -0.12; Ni -0.01 2.02 -2.20; Ni 0.01 -2.03 -2.20; Ta -2.69 -1.41 2.17; Ta 2.71 1.42 2.17; Ta -3.01 1.42 2.17; Ta 3.03 -1.40 2.18; Ni 2.86 2.01 -2.21; Ni -2.85 -2.02 -2.21; Ni -2.87 2.01 -2.21; Ni 2.87 -2.02 -2.21; Ni 0.00 -0.01 -4.20; Ta -1.41 0.00 4.49; Ta 1.45 0.00 4.49; Al -4.26 -2.06 -0.19; Al 4.26 2.06 -0.19; Ta 1.43 4.06 2.13; Al -4.29 -0.01 -2.18; Ta -1.43 4.08 2.12; Al -1.43 -4.05 -2.19; Al 1.44 -4.06 -2.19; Al -1.43 2.01 -4.22; Al 1.43 2.02 -4.22; Al -1.42 -2.04 -4.22; Al 1.44 -2.03 -4.22; Ni -2.87 -4.03 -0.15; Ni 2.88 4.03 -0.14; Ni -2.85 -0.01 -4.20; Ni 2.86 -0.01 -4.20; Ta 0.52 2.73 4.54; Ta -0.52 -2.72 4.55; Ta 2.34 -2.71 4.53; Ta -2.35 2.72 4.52; Ni 0.01 -4.05 -4.21; Ta 4.32 0.00 4.47; Ta 3.38 2.72 4.52; Ta -3.39 -2.70 4.53; Ta 4.30 4.03 2.12; Al -4.29 -4.05 -2.19; Al 4.30 2.01 -4.22; Al -4.29 -2.03 -4.23; Al -1.43 -0.01 -6.23; Al 1.43 -0.01 -6.23; Ni -2.86 -4.06 -4.21; Ni 0.00 2.01 -6.24; Ni 0.00 -2.04 -6.25; Ta -0.43 1.37 6.80; Ta 0.46 -1.34 6.85; Ni -5.72 -4.05 -0.14; Ni -2.86 2.01 -6.24; Ni 2.87 2.01 -6.24; Ni -2.86 -2.03 -6.25; Ni 2.87 -2.04 -6.25; Ta 2.44 1.37 6.80; Ta -2.40 -1.34 6.84; Al -4.29 -0.01 -6.23; Al -1.43 -4.06 -6.24; Al 1.43 -4.07 -6.24; Ta -3.29 1.37 6.79; Ta 3.33 -1.34 6.84; Ta 1.40 4.04 6.81; Ta -1.46 4.04 6.80; Ni -5.72 -4.06 -4.22; Ni 0.00 -0.02 -8.26; Al -4.29 -4.06 -6.24; Al -1.43 2.01 -8.26; Al 1.44 2.01 -8.26; Al -1.43 -2.04 -8.27; Al 1.44 -2.05 -8.27; Ni -2.86 -0.02 -8.26; Ni 2.87 -0.02 -8.26; Ta 4.27 4.03 6.81; Ta -1.11 0.07 9.14; Ni 0.00 -4.07 -8.27; Ta 1.76 0.07 9.14; Al 4.30 2.00 -8.26; Al -4.29 -2.04 -8.27; Ta -0.80 -2.76 9.14; Ta 0.48 2.70 9.21; Ni -2.86 -4.07 -8.27; Ta 2.06 -2.76 9.14; Ta -2.38 2.70 9.21; Ta 3.35 2.70 9.21; Ta -3.67 -2.76 9.14; Ta 4.62 0.07 9.14; Al -1.43 -0.03 -10.29; Al 1.43 -0.02 -10.29; Ni 0.00 2.00 -10.29; Ni 0.00 -2.05 -10.30; Ni -5.72 -4.07 -8.27; Ni -2.86 2.00 -10.29; Ni 2.87 2.00 -10.29; Ni -2.86 -2.05 -10.30; Ni 2.87 -2.05 -10.30; Al -4.29 -0.02 -10.29; Al -1.42 -4.07 -10.29; Al 1.44 -4.07 -10.29; Al 0.44 0.72 11.49; Ni -0.95 -1.34 11.43; Ni 1.91 -1.34 11.43; Al -2.42 0.72 11.49; Ni -0.95 2.71 11.46; Al -4.29 -4.07 -10.29; Ni 1.91 2.71 11.46; Al 3.31 0.72 11.49; Al 0.52 -3.40 11.49; Ni -3.81 -1.34 11.43; Al -2.34 -3.40 11.49; Ni -0.01 -0.05 -12.31; Al 3.38 -3.40 11.49; Al -1.43 1.99 -12.31; Al 1.44 1.99 -12.31; Al -1.43 -2.05 -12.33; Al 1.44 -2.05 -12.33; Ni 2.86 -0.05 -12.31; Ni -2.87 -0.05 -12.31; Ni 4.78 2.71 11.46; Ni 0.01 -4.06 -12.31; Al -4.29 1.99 -12.31; Al -4.29 -2.05 -12.33; Ni -2.85 -4.06 -12.31; Ni -5.71 -4.06 -12.31"}, "run_times": ["relaxations with the learned potential PET-MAD, which propose the guest's sites, 3 runs (128 to 132 atoms): 53 to 78 s each on 16 vCPUs (AMD EPYC, Intel Xeon).", "r²SCAN relaxation, 13 runs (128 to 132 atoms): 86 to 1,133 s each on 8 vCPUs (AMD EPYC, AMD EPYC 9755, Intel Xeon).", "r²SCAN single point, with a search for lower electronic states, in the DFT code, 2 runs (128 to 132 atoms): 30 to 75 s each on one H200.", "r²SCAN single point, with a search for lower electronic states, in the DFT code, 9 runs (128 to 132 atoms): 396 to 2,784 s each on 16 vCPUs (AMD EPYC, Intel Xeon).", "PBEsol stresses of the perfect crystal, for its lattice, in the DFT code (2 atoms): 5 s on 16 vCPUs (AMD EPYC).", "PBEsol single point, with a search for lower electronic states, in the DFT code, 6 runs (128 to 132 atoms): 56 to 1,438 s each on 16 vCPUs (AMD EPYC, Intel Xeon).", "RPBE stresses of the perfect crystal, for its lattice, in the DFT code (2 atoms): 7 s on 16 vCPUs (AMD EPYC).", "RPBE single point, with a search for lower electronic states, in the DFT code, 6 runs (128 to 132 atoms): 70 to 1,283 s each on 16 vCPUs (AMD EPYC, Intel Xeon).", "PBEsol single point, with a search for lower electronic states, in the DFT code, 2 runs (132 atoms): 21 to 26 s each on one H200.", "RPBE single point, with a search for lower electronic states, in the DFT code, 2 runs (132 atoms): 22 to 28 s each on one H200."]}